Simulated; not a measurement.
{"formula": "BaCoV2O8", "space_group": "P-3", "property": "effective masses", "method": {"name": "r²SCAN+U without spin–orbit coupling or phonons, as the bare bands' conductivity masses, averaged over each edge's carriers at 300 K", "program": "The DFT code and BoltzTraP2 26.3.1"}, "notes": ["A carrier's mass is the harmonic mean over directions.", "The distance to the next band is the least at one k-point, among the states within 0.1 eV of the edge.", "A density-of-states mass is that of one band with both spins which would hold as many carriers.", "The moments are held in their order, which a real crystal may have lost at 300 K. Another order, even of nearly the same energy, can halve or double a heavy mass.", "These masses can depend strongly on the U, and with the same U two codes differed by a quarter in one of our tests. Real carriers in such a crystal may hop as small polarons, which are left out.", "Coordinates of k are in the reciprocal axes of the conventional cell.", "The remaining notes are on the crystal's structure and ground state.", "In our tests on oxides, the gap in r²SCAN with a U missed measured ones by 0.5 eV on average, and was about as often too wide as too narrow.", "r²SCAN+U can choose the wrong magnetic order, or give one to a crystal that really has none."], "caution": "Some of these results are doubtful; see the notes after them.", "values": {"electron_mass_mₑ": 14, "electron_masses_by_direction_mₑ": {"in the ab plane": 14, "along c": 15}, "electron_density_of_states_mass_mₑ": 13, "effective_density_of_conduction_states_at_300_K_per_cm3": 1.1e+21, "conduction_bottom_at": "M", "distance_to_the_next_conduction_band_of_its_spin_eV": 0.85, "distance_to_the_conduction_bottom_of_the_other_spin_eV": 0.34, "hole_mass_mₑ": 5.7, "hole_masses_by_direction_mₑ": {"in the ab plane": 5.1, "along c": 7.8}, "hole_density_of_states_mass_mₑ": 7.6, "effective_density_of_valence_states_at_300_K_per_cm3": 5.3e+20, "valence_top_at": "L", "distance_to_the_next_valence_band_of_its_spin_eV": 0.0, "distance_to_the_valence_top_of_the_other_spin_eV": 0.11}, "structure": {"cell": {"a": 5.106, "c": 7.211}, "sites": [["Ba", "1a", 0, 0, 0], ["Co", "1b", 0, 0, 0.5], ["V", "2d", "1/3", "2/3", 0.2891], ["O", "2d", "1/3", "2/3", 0.0595], ["O", "6g", 0.0417, 0.31, 0.3477]], "relaxed_in": "r²SCAN+U (U = 2.3 eV on Co and 1 eV on V)", "starting_structure": "a calculated one from the Alexandria database"}, "ground_state": {"method": "r²SCAN+U", "program": "dft", "energy_above_hull_meV_per_atom": 83, "magnetic_order": "ferromagnetic", "kind_of_order_is_decided_in_this_method": false}, "notes_on_the_results": {"notes": ["HSE06 puts the valence top near k = (0.25, 0.25, 0), so the holes' masses may differ from these.", "The remaining notes are on the crystal's structure and ground state.", "The magnetic order is undecided, since the lowest states are too close to rank with confidence."], "on_the_method": {"known_error": "We have no test on magnets or on bands as narrow as its electrons' and holes', whose masses depend strongly on the functional and the U, and whose real carriers often hop as small polarons."}}, "run_times": {"this_property": ["r²SCAN+U single point with band energies, 6 runs (12 atoms, 288 k-points, spin-polarised): from 8 s (bands at 1 k-point) to 33 s (bands at 320 k-points) on 16 vCPUs (AMD EPYC), summing to 2.1 min.", "BoltzTraP2, band interpolation and Boltzmann transport (12 atoms, 12 bands, 358 irreducible k-points): 11 s on 4 vCPUs (AMD EPYC).", "Together these used 34 vCPU-minutes."]}}